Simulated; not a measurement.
{"formula": "LaAu4Si2", "space_group": "Cmmm", "property": "core-level shift in X-ray photoemission", "of": {"line": "Au 4f", "reference": "gold, in space group 225"}, "method": {"name": "r²SCAN without spin–orbit coupling, with a core electron lifted to the Fermi level on one atom in a supercell of 42 atoms, and the valence electrons relaxed (ΔSCF). Our own script subtracts the reference crystal's result", "program": "VASP 6.6.1", "known_error": "In our tests on 43 lines of metals it missed the measured shifts by 0.3 eV on average, and Pd's and Pt's in intermetallics were about 0.6 too high."}, "notes": ["The sites of Au are numbered as the structure lists them, and a value without a site is the mean over its atoms.", "A positive shift is a higher binding energy than the reference's. The initial-state part is from the level's depth in the ground state, and the screening part is positive where the hole is screened less well than in the reference. Satellites, vibrations and surfaces are left out.", "The level's depth is from the crystal's own cell, and the screening part from two runs of the supercell with the same settings, with the hole and without. There the hole's atom is a species of its own, and the others may have softer PAW files.", "The reference was calculated at its measured structure."], "values": {"binding_energy_from_the_fermi_level_eV": 84.7, "binding_energy_shift_eV": 0.7, "initial_state_part_eV": 0.7, "screening_part_eV": 0.0, "binding_energy_from_the_fermi_level_by_site_eV": {"Au1": 84.66, "Au2": 84.74}, "binding_energy_shift_by_site_eV": {"Au1": 0.66, "Au2": 0.74}, "initial_state_part_by_site_eV": {"Au1": 0.64, "Au2": 0.75}, "screening_part_by_site_eV": {"Au1": 0.01, "Au2": -0.01}, "counted_from": "the Fermi level", "reference_counted_from": "the Fermi level"}, "structure": {"cell": {"a": 4.422, "b": 13.626, "c": 4.437}, "sites": [["La", "2a", 0, 0, 0], ["Au", "4i", 0, 0.3246, 0], ["Au", "4j", 0, 0.1753, 0.5], ["Si", "4j", 0, 0.4111, 0.5]], "relaxed_in": "r²SCAN", "starting_structure": "a calculated one from the Alexandria database"}, "ground_state": {"method": "r²SCAN", "program": "our DFT code", "energy_above_hull_meV_per_atom": 0, "magnetic_order": "none"}, "run_times": {"this_property": ["VASP, r²SCAN ground state with its core levels, 2 runs: 14 s (1 atom, 23×23×23 k-mesh) and 2.7 min (7 atoms, 672 k-points) on 16 vCPUs (AMD EPYC).", "VASP, r²SCAN ΔSCF core-level binding energy from a ground state and a core-hole run, 3 runs: from 2.1 min (27 atoms, 4×4×4 k-mesh) to 17 min (42 atoms, 32 k-points) on 16 vCPUs, summing to 30 min.", "Together these used 8.7 vCPU-hours.", "Its runs, timed or not, include those on its reference."]}}